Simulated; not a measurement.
{"formula": "AgIn3P2Se2", "space_group": "P-4m2", "property": "point defect", "of": {"defect": "In vacancy", "site": ["In", "1d", 0, 0, 0.5]}, "method": {"name": "HSE06 supercell at one k-point, with the atoms held where r²SCAN+rVV10 left them after a search in PBEsol, and corrected for its size", "program": "VASP 6.6.1, with our DFT code for the band gap and the permittivities, and pydefect 0.10.1 for the correction"}, "notes": ["Charges from +1 to −3 were calculated, in a supercell of 64 atoms whose images lie 11.8 Å apart. There, at one mean-value k-point, away from Γ, VASP relaxed 17 defect structures with PBEsol, and then, with r²SCAN+rVV10, the best at each charge that the defect held. A relaxation stops, often at its first step in the second functional, once it is predicted to gain under 4 meV more in the first or 8 meV in the second, and that gain is counted. One that runs out of steps may have up to 50 meV left. The size correction (after Kumagai and Oba) uses a static permittivity of 10.3 to 11.2 by axis, from our DFT code's perturbation theory with r²SCAN. That functional gives this crystal a direct gap of only 0.47 eV, so the permittivity is a rough one, from a coarse k-mesh that avoids the points of high symmetry. Of two sites it is on the one that is lowest at a charge of −3, by 0.11 eV in PBEsol. Its other charges were started only there, and on another site its levels may differ.", "The remaining notes are on the crystal's structure and ground state.", "r²SCAN+rVV10 puts Cu's and Ag's filled d levels too high, so such a compound's gap is typically 0.6 to 1.1 eV too narrow, and can close."], "caution": "Some of these results are doubtful; see the notes after them.", "values": {"host_band_gap_eV": 0.94, "stable_charges": null, "transition_levels": [{"charges": "+1/0", "above_valence_band_eV": null, "below_conduction_band_eV": null}, {"charges": "0/-3", "above_valence_band_eV": null, "below_conduction_band_eV": null}]}, "structure": {"cell": {"a": 4.175, "c": 12.172}, "sites": [["Ag", "1a", 0, 0, 0], ["In", "1d", 0, 0, 0.5], ["In", "2f", 0.5, 0.5, 0.2597], ["P", "2g", 0, 0.5, 0.3795], ["Se", "2g", 0, 0.5, 0.8686]], "relaxed_in": "r²SCAN+rVV10", "starting_structure": "a calculated one, made by putting other elements into a structure from the Materials Project or the Crystallography Open Database and relaxing it with the learned potential PET-OMat"}, "ground_state": {"method": "r²SCAN+rVV10", "program": "our DFT code", "energy_above_hull_meV_per_atom": 12, "magnetic_order": "none"}, "notes_on_the_results": {"notes": ["VASP then ran HSE06 on four of the defect's structures and on the perfect cell, with the atoms held. Those are the states that were stable in r²SCAN or might become so, and the hybrid hasn't tested any other charge. The valence-band top is the perfect cell's highest level, moved by r²SCAN's step from its k-point to the true top, and the gap of 0.9 eV is HSE06's by our DFT code.", "The study in r²SCAN has these doubts. The closed shell at a charge of −1 came out unstable beside a stable open one, from whose structure it wasn't started. So a lower form or spin of it may have been missed, and its energy and levels aren't settled. That charge may be the lowest in mid-gap, so the energy there isn't settled. With the Fermi level at the conduction-band bottom, Ag on In's site and a distant vacancy of Ag together cost 1.5 eV less, so there this vacancy may turn into such a pair. A charge of −2 may be stable too, since there is only a bound on its energy. The hybrid ran only on its structures, so a level beside a charge of −1 isn't settled here either.", "As the Fermi level rises through the gap, the defect's charge seems to go from +1 to 0, then −3. (+1/0) isn't settled, and came out 0.78 eV above the valence-band top and 0.16 eV below the conduction-band bottom. (0/−3) isn't settled: at a charge of −2, no state was found that holds its hole, but with a calculated band mass of 0.57 free-electron masses that would be bound too tightly for a hydrogen-like model. Whatever that state's energy, the charges −1 and −3 cross 0.75 eV above the valence-band top and 0.19 eV below the conduction-band bottom. The charge of 0 may not be stable at all, since the state at a charge of −2 may lie lower.", "Counting from the valence-band top, the study from r²SCAN+rVV10's energies, in the same gap, has (+1/0) at 0.66 eV; (0/−3) unsettled at 0.74 eV. Not all of that study's levels are settled.", "At a charge of −3, its 4 nearest P (at first 2.55 Å away) move about 0.35 Å inwards. At a charge of 0, with one unpaired electron and 32% of the atoms' spin on one In, one P atom nearby moves 2.6 Å, into the empty site, and then has 3 P at 2.26 Å. At a charge of +1, one P atom nearby moves 2.7 Å, into the empty site, and then has 3 P at 2.25 Å.", "At a charge of −1 or above, the vacancy's holes can bond the anions around it in many ways. So further starting structures brought those anions together, or moved one towards the empty site. The most promising new structures, if any, were also relaxed in r²SCAN+rVV10, and count where it finds them clearly lower. A still lower one isn't ruled out. Not every starting structure settled in the search for a distortion that traps an electron at a charge of +1, so a lower state at a charge of 0 may have been missed.", "These further numbers aren't settled. By HSE06's own states, at +1, 0, −1 and −3, (0/−3) lies 0.12 eV below the conduction-band bottom.", "At a charge of 0 and +1 it has in effect become P on In's site beside a vacancy of P. No barrier to that change was calculated, so a plain vacancy may persist, with other levels. Only the nearest neighbours are listed, so longer bonds may be left out."], "on_the_method": {"known_error": "This sort of defect wasn't checked systematically, but donors' levels deeper than 0.1 eV were 0.3 eV from measured ones on average, and anion vacancies' 0.5 eV."}}, "run_times": {"this_property": ["Our DFT code, r²SCAN single point, 2 runs (8 atoms): 8 s (50 k-points) and 14 s (243 k-points) on 4 vCPUs (AMD EPYC).", "Our DFT code, r²SCAN single point with band energies, 2 runs (8 atoms, 128 k-points): 12 s (bands at 3 k-points) and 20 s (bands at 78 k-points) on 4 vCPUs (AMD EPYC).", "Our DFT code, HSE06 single point, 2 runs (8 atoms, 147 k-points): 49 to 68 s each on 16 vCPUs (AMD EPYC).", "Our DFT code, r²SCAN single point with band energies (8 atoms, 147 k-points, bands at 4 k-points): 12 s on 4 vCPUs (AMD EPYC).", "Our DFT code, r²SCAN DFPT permittivity and Born charges with their ground state (8 atoms, 36 k-points): 3.8 min on 4 vCPUs (AMD EPYC).", "Our DFT code, r²SCAN DFPT Γ-point phonons with their ground state (8 atoms, 36 k-points): 12 min on 4 vCPUs (AMD EPYC).", "pydefect, finite-size charge corrections, 21 runs: 2 to 4 s each on 4 vCPUs, summing to 52 s.", "Its runs, timed or not, include those on the perfect crystal, and the semilocal search for the defect's structures."]}}